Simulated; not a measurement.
{"formula": "LaMn4Al8", "space_group": "I4/mmm", "property": "relaxed structure and formation energy", "method": {"name": "r²SCAN", "program": "dft", "known_error": "On magnetic metals in our tests, it missed measured formation enthalpies by 0.08 eV per atom and volumes by 2% on average."}, "notes": ["A learned potential took the relaxation's first steps, and DFT finished it. No distortion of lower symmetry was looked for, except any that an order of spins or orbitals brings, so the crystal may be unstable against one.", "The hull is built from a list of measured and predicted phases of these elements, in the same method. Most of those were relaxed by a learned potential and then loosely by DFT, which in a few left the potential's cell as it was.", "In our tests the cohesive energies of 22 transition metals missed by 0.4 eV per atom on average, and a compound carries its elements' errors in proportion.", "The states at the Fermi level are averaged over about 0.1 eV.", "A label such as Al1 counts that element's sites, in the structure's order.", "The formation energy is relative to double hcp La, antiferromagnetic δ-Mn (lower in r²SCAN than its usual form) and fcc Al.", "Our list of phases has no other structure of this formula, so none was compared.", "A non-collinear magnetic order, of which none was calculated, may be lower.", "r²SCAN can give a metal moments that are too large, or that the real one lacks, and can choose the wrong order."], "caution": "Some of these results are doubtful; see the notes after them.", "structure": {"cell": {"a": 9.046, "c": 5.141}, "sites": [["La", "2a", 0, 0, 0], ["Mn", "8f", 0.25, 0.25, 0.25], ["Al", "8i", 0.3462, 0, 0], ["Al", "8j", 0.2736, 0.5, 0]], "relaxed_in": "r²SCAN", "before_relaxation": {"source": "a calculated one from the Materials Project", "space_group": "I4/mmm", "cell": {"a": 8.923, "c": 5.205}, "sites": [["La", "2a", 0, 0, 0], ["Mn", "8f", 0.25, 0.25, 0.25], ["Al", "8i", 0.3418, 0, 0], ["Al", "8j", 0.2707, 0.5, 0]]}}, "values": {"formation_energy_eV_per_atom": -0.342, "energy_above_hull_meV_per_atom": 17, "cohesive_energy_eV_per_atom": 3.85, "band_gap_eV": 0.0, "states_at_fermi_level_per_eV_per_atom": 0.34, "unenhanced_sommerfeld_coefficient_mJ_per_K2_per_mol_of_atoms": 0.81, "density_g_per_cm3": 4.54, "volume_Å3_per_atom": 16.18, "magnetic_order": "antiferromagnetic", "kind_of_order_is_decided_in_this_method": true, "net_moment_μB_per_formula_unit": 0.0, "dimensions_of_bonding": 3, "is_polar": false, "nearest_neighbours_Å": {"Mn–Mn": 2.57, "Mn–Al": 2.61, "La–Al": 3.13}, "neighbours": {"La": "12 Al (4 at 3.13 and 8 at 3.29 Å) and 8 Mn at 3.45 Å", "Mn": "2 Mn at 2.57 Å, 8 Al (4 at 2.61 and 4 at 2.74 Å) and 2 La at 3.45 Å [icosahedron]", "Al1": "4 Mn at 2.74 Å, 9 Al (5 at 2.78 to 2.84 and 4 at 3.24 Å) and 1 La at 3.13 Å", "Al2": "4 Mn at 2.61 Å, 6 Al (2 at 2.79, 2 at 2.84 and 2 at 2.90 Å) and 2 La at 3.29 Å [distorted icosahedron]"}, "lowest_mixture_of_other_formulas": [{"formula": "MnAl", "space_group": "P4/mmm", "share_of_atoms": 0.385, "formation_energy_eV_per_atom": -0.324, "structure_is_from": "the Materials Project"}, {"formula": "LaAl3", "space_group": "P6_3/mmc", "share_of_atoms": 0.308, "formation_energy_eV_per_atom": -0.481, "structure_is_from": "the Materials Project"}, {"formula": "Mn3Al5", "space_group": "I4/mmm", "share_of_atoms": 0.308, "formation_energy_eV_per_atom": -0.283, "structure_is_from": "Alexandria"}], "energy_above_that_mixture_meV_per_atom": 17}, "notes_on_the_results": {"notes": ["The relaxed crystal is itself among the listed phases, one from the Materials Project, and the Materials Project or the COD lists a sample in its space group.", "Against the structure on which the magnetic orders were first compared, the lowest one's relaxation strains the crystal by up to 1.7%."]}, "run_times": {"relaxation_and_ground_state": ["r²SCAN single point, 10 runs (spin-polarised): from 12 s (13 atoms, 45 k-points) to 3.5 min (26 atoms, 128 k-points, light settings) on 4 vCPUs, summing to 10 min.", "r²SCAN single point (26 atoms, 128 k-points, spin-polarised, light settings): 6 s on one H100 GPU.", "r²SCAN single point, 5 runs (spin-polarised): from 19 s (13 atoms, 500 k-points) to 2.0 min (26 atoms, 324 k-points) on 16 vCPUs, summing to 4.7 min.", "r²SCAN relaxation (13 atoms, 180 k-points, spin-polarised, 5 steps): 30 s on 16 vCPUs (AMD EPYC).", "r²SCAN relaxation, 3 runs (spin-polarised): from 13 s (26 atoms, 90 k-points, 5 steps) to 38 s (26 atoms, 120 k-points, 6 steps) on one H100 GPU, summing to 68 s.", "r²SCAN single point with band energies (26 atoms, 324 k-points, bands at 77 k-points, spin-polarised): 63 s on 16 vCPUs (AMD EPYC).", "Together these used 2.3 vCPU-hours and 74 s of an H100."]}}